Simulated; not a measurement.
{"formula": "ErS2", "space_group": "P4/nmm", "property": "Seebeck coefficient against doping and temperature", "of": {"carriers": "electrons"}, "method": {"name": "Boltzmann equation at a constant relaxation time, on r²SCAN's bands with spin–orbit coupling", "program": "VASP 6.6.1 and BoltzTraP2 26.3.1", "known_error": "In our tests on six undoped semimetals at 300 K, it had the wrong sign in four, and missed the measured coefficients by 9 to 177 μV/K. In later tests with our DFT code on ScAs and WSi₂, whose bands overlap by over 1 eV, it had the right signs, and missed their small coefficients by up to 7 μV/K. Our only test on a doped crystal whose bands overlap by over 0.1 eV in r²SCAN was Cu₃SbSe₄, which is really a semiconductor, and there it missed measured coefficients by up to 340 μV/K."}, "notes": ["The bands are VASP's, with its own PAW files, since our DFT code can't give spin–orbit coupling with the PAW files that we made to hold 4f in the core. So their gap without the coupling can differ from the ground state's.", "Each mass is that of one parabolic band with as many electrons and the same conductivity or Seebeck coefficient. Those are of the electrons alone, and count the undoped crystal's own among them. The Seebeck mass is null where no such band was found.", "While one sign of carrier conducts, the coefficient depends on how the relaxation time changes with energy, and not on its length. The second set of values has scattering in proportion to the density of states, which in doped crystals missed measurements by more, nearly always falling short, and sometimes had the wrong sign. Among undoped semimetals it had the measured sign in CoSi, NbP, NbAs, TaAs and ScAs, but on r²SCAN's bands not in Fe₂VAl.", "Doping only moves the Fermi level in the static crystal's bands, which is crude at 10²¹ per cm³. Phonon drag and polarons are left out, and whether the crystal can be so doped or so heated isn't calculated.", "The remaining notes are on the crystal's structure and ground state.", "A real form can lie above another if it is made at high pressure or temperature. DFT can also misrank two forms, as r²SCAN puts rutile above anatase, and hcp Co above bcc.", "Er is calculated as trivalent, with its 4f electrons held in the core, so their moment and levels are left out. Its PAW file is pslibrary's, regenerated with an added f projector that was set by agreement with VASP."], "caution": "Some of these results are doubtful; see the notes after them.", "structure": {"origin_choice": 2, "cell": {"a": 3.825, "c": 7.849}, "sites": [["Er", "2c", 0.25, 0.25, 0.2733], ["S", "2a", 0.75, 0.25, 0], ["S", "2c", 0.25, 0.25, 0.6317]], "relaxed_in": "r²SCAN", "starting_structure": "a calculated one from the Materials Project"}, "values": {"net_doping_per_cm3": [1e+18, 1e+19, 1e+20, 1e+21], "seebeck_coefficient_microvolt_per_K": {"300 K": [1, 1, 0, 1], "600 K": [1, 1, 1, 1], "900 K": [1, 1, 1, 2]}, "seebeck_coefficient_with_scattering_by_density_of_states_microvolt_per_K": {"300 K": [2, 2, 2, 2], "600 K": [3, 3, 3, 4], "900 K": [4, 4, 4, 7]}, "seebeck_coefficient_by_axis_microvolt_per_K": {"a": {"300 K": [1, 1, 0, 1], "600 K": [1, 1, 1, 1], "900 K": [1, 1, 1, 2]}, "c": {"300 K": [10, 10, 10, 5], "600 K": [18, 18, 17, -1], "900 K": [20, 20, 18, -21]}}, "conductivity_over_relaxation_time_1e18_per_ohm_m_s": {"300 K": [630, 630, 630, 630], "600 K": [630, 630, 630, 620], "900 K": [630, 630, 630, 620]}, "conductivity_over_relaxation_time_by_axis_1e18_per_ohm_m_s": {"a": {"300 K": [940, 940, 940, 940], "600 K": [940, 940, 940, 930], "900 K": [940, 940, 940, 930]}, "c": {"300 K": [1.9, 1.9, 1.8, 1.6], "600 K": [1.9, 1.9, 1.9, 1.7], "900 K": [2.0, 2.0, 1.9, 1.8]}}, "undoped_seebeck_coefficient_microvolt_per_K": {"300 K": 1, "600 K": 1, "900 K": 1}, "undoped_seebeck_coefficient_with_scattering_by_density_of_states_microvolt_per_K": {"300 K": 2, "600 K": 3, "900 K": 4}, "undoped_seebeck_coefficient_by_axis_microvolt_per_K": {"a": {"300 K": 1, "600 K": 1, "900 K": 1}, "c": {"300 K": 10, "600 K": 18, "900 K": 20}}, "undoped_conductivity_over_relaxation_time_1e18_per_ohm_m_s": {"300 K": 630, "600 K": 630, "900 K": 630}, "undoped_conductivity_over_relaxation_time_by_axis_1e18_per_ohm_m_s": {"a": {"300 K": 940, "600 K": 940, "900 K": 940}, "c": {"300 K": 1.9, "600 K": 1.9, "900 K": 2.0}}, "undoped_carriers_of_each_sign_per_cm3": {"300 K": 4.5e+21, "600 K": 4.5e+21, "900 K": 4.5e+21}, "fermi_level_above_the_conduction_band_bottom_eV": {"300 K": [2.37, 2.38, 2.39, 2.52], "600 K": [2.37, 2.38, 2.39, 2.52], "900 K": [2.37, 2.37, 2.39, 2.52]}, "conductivity_mass_in_electron_masses": {"300 K": [0.39, 0.39, 0.4, 0.42], "600 K": [0.39, 0.39, 0.4, 0.42], "900 K": [0.4, 0.4, 0.4, 0.42]}, "seebeck_mass_in_electron_masses": {"300 K": [null, null, null, null], "600 K": [0.25, 0.25, 0.25, 0.23], "900 K": [0.25, 0.25, 0.25, 0.23]}, "highest_power_factor_over_relaxation_time_1e10_W_per_m_K2_s": {"300 K": 7.6e-05}, "doping_at_that_power_factor_per_cm3": {"300 K": 8e+20}, "seebeck_coefficient_at_that_power_factor_microvolt_per_K": {"300 K": 0}, "overlap_of_these_bands_eV": 4.78}, "ground_state": {"method": "r²SCAN", "program": "our DFT code", "energy_above_hull_meV_per_atom": 94, "magnetic_order_without_4f_moments": "none"}, "notes_on_the_results": {"notes": ["The undoped crystal's own electrons and holes change the coefficient by 10 μV/K or more up to 10²¹ per cm³ at 300 K, up to 10²¹ at 600 K and up to 10²¹ at 900 K, and the second set's often at heavier doping and lower temperature too. Those values, of which some even have their sign reversed, hang on the overlap, and on giving electrons and holes the same relaxation time. r²SCAN can close a real gap.", "The bands have an overlap of 4.78 eV, against an overlap of 4.76 eV without spin–orbit coupling. A narrow gap or an overlap can change much with the method, and these results with it. The 4f electrons of Er are held in the core. That leaves out their moments, which would scatter the carriers, and their levels, which may lie in the gap and trap them.", "Within 0.3 eV of their bottom, the conduction bands have minima at X (2 valleys). Valleys with a barrier of under 15 meV between them count as one.", "BoltzTraP2 interpolated the bands from 786 k-points that symmetry leaves distinct, and misses further points in and around the overlap by about 7 meV.", "If the real crystal has a gap, even HSE06 may leave it too narrow or closed, since the structure was relaxed without one, which can move the bonds that set it.", "The undoped values hang on the overlap, and the coefficient above all on the assumption that electrons and holes have the same relaxation time.", "The values without an axis are for grains of all orientations side by side. It can conduct under 5% as well along c as it does at best, so the coefficient there is of little use, and a few carriers of the other sign can set it.", "The highest power factor is sought among the dopings of 10¹⁷ to 10²¹ per cm³ that give the coefficient the carriers' own sign, and leave the Fermi level within 0.5 eV of the overlap. At 300 K it is still rising at one of those limits. At 600 and 900 K there is no such doping. At 300 K its coefficient is under 100 μV/K in size, so the carriers' own conduction of heat would leave a poor thermoelectric.", "The remaining notes are on the crystal's structure and ground state.", "Another structure of this formula, one from OQMD in space group C2/m, lies 86 meV per atom below the crystal."]}, "run_times": {"this_property": ["VASP, r²SCAN single point, 2 runs (6 atoms): 17 s (75 k-points, light settings) and 60 s (384 k-points) on 4 vCPUs (Intel Xeon).", "VASP, r²SCAN single point with band energies (6 atoms, 384 k-points, bands at 121 k-points): 1.8 min on 4 vCPUs (Intel Xeon).", "VASP, r²SCAN+SOC single point with band energies, 4 runs (6 atoms, 432 k-points): from 5.8 min (bands at 50 k-points) to 22 min (bands at 257 k-points) on 16 vCPUs (AMD EPYC), summing to 65 min.", "BoltzTraP2, band interpolation and Boltzmann transport (6 atoms, 30 bands, 786 irreducible k-points): 36 s on 4 vCPUs (AMD EPYC).", "BoltzTraP2, band interpolation and search for valleys (6 atoms, 30 bands, 786 irreducible k-points): 22 s on 4 vCPUs (AMD EPYC).", "Together these used 18 vCPU-hours."]}}